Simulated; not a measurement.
{"formula": "Nb3Sb", "space_group": "Pm-3n", "property": "optical response and colour of a metal", "method": {"name": "r²SCAN", "program": "dft", "known_error": "In our tests on 21 metals, its reflectance near 633 nm missed the measured one by 4 percentage points in the median, but by 19 to 28 in copper, TiN and AuAl₂, and in an earlier test by 38 in VN."}, "notes": ["The spectrum is that of independent particles, without local fields or spin–orbit coupling. The free electrons' damping isn't calculated, but taken as 0.1 eV. The transitions between bands are smeared by 0.1 eV, and their lifetimes, which would smooth peaks and dips, are left out.", "A reflectance is a flat surface's at normal incidence, and the colour is that of its mirror reflection in daylight. They and ε are means over polarisations. The film is free-standing and has that mean ε, and the sunlight is AM1.5G. The sphere is far smaller than the wavelength, and a value for a range is a mean over photon energy. The dip is the lowest clear local minimum from 390 to 750 nm, and its place is only rough.", "The lowest plasmon is taken as the first energy at which ε₁ rises through zero with an ε₂ under 2, or under 5 if that zero is sharp. The strongest peak of energy loss can lie far higher. Over 8 eV ε₁ often grazes zero, so the plasmon can be many eV wide, and another zero could have counted. Its energy hasn't been tested against measurement."], "structure": {"cell": {"a": 5.281}, "sites": [["Nb", "6c", 0.25, 0, 0.5], ["Sb", "2a", 0, 0, 0]], "relaxed_in": "r²SCAN", "starting_structure": "a measured one from the Crystallography Open Database"}, "values": {"unscreened_plasma_energy_of_free_electrons_eV": 2.43, "lowest_plasmon_eV": 20.69, "interband_onset_eV": null, "reflectance_percent": {"450 nm": 56, "550 nm": 58, "633 nm": 56, "650 nm": 56}, "permittivity_at_633_nm": {"ε1": 5.8, "ε2": 27}, "dip_in_reflectance": {"wavelength_nm": 610, "reflectance_percent": 56}, "interband_ε2": {"0.5 eV": 92, "0.75 eV": 57, "1 eV": 42, "1.25 eV": 39, "1.5 eV": 40, "2 eV": 27, "3 eV": 22, "5 eV": 9.0}, "colour_CIELAB": {"L*": 80, "a*": -3, "b*": 1, "C*": 3}, "sunlight_absorbed_by_an_opaque_piece_percent": 40, "daylight_through_a_10_nm_film_percent": 14, "absorption_of_a_small_sphere_in_water_um2_per_um3": {"400 to 700 nm": 9.9, "700 to 1350 nm": 3.6}, "mean_interband_ε2_from_800_to_2500_nm": 50}, "ground_state": {"method": "r²SCAN", "program": "dft", "energy_above_hull_meV_per_atom": 0, "magnetic_order": "none"}, "notes_on_the_results": {"notes": ["The mean ε₁ first rises through zero at 0.17 eV, but with an ε₂ of 249 that is too damped to count as a plasmon. The lowest zero that is sharp, or has little loss, is the plasmon at 20.69 eV.", "Up to 8 eV, the mean ε₂ of the transitions between bands has a local peak of 11 at 6.4 eV. It is already over 1 at 0.3 eV, the lowest energy that is looked at, so no onset is given. A clear window, in which it stays under 1 just above the plasmon, is looked for only where the plasmon lies under 5 eV.", "The absorption of a small sphere of it in water has no strong, clear peak between 0.5 and 5 eV, but rises to 60 μm² per μm³ by 5 eV. The sphere's plasmon needs ε₁ near −3.5 and a small ε₂."]}, "run_times": {"this_property": ["r²SCAN single point with independent-particle optics (8 atoms, 500 k-points, 74 empty bands): 3.9 min on 4 vCPUs (AMD EPYC)."]}}